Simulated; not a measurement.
{"formula": "Ba6N3I2Cl", "space_group": "P-3m1", "property": "spin–orbit splittings at the band edges", "method": {"name": "r²SCAN with spin–orbit coupling", "program": "dft", "known_error": "In our tests on 11 semiconductors with no atom heavier than tellurium, r²SCAN's split-off energies were typically 5% under the measured ones (in Carrier and Wei, arXiv:cond-mat/0403409), while its gaps are usually too narrow, and its spin splittings have had only one test against measurement (Sakano et al., arXiv:1205.3005)."}, "notes": ["The bands, and so the gap, were made self-consistent with spin–orbit coupling, with no atom moved.", "The crystal has an inversion, which with time reversal keeps every level twofold, so no band's spins are split.", "The remaining notes are on the crystal's structure and ground state.", "The gap in r²SCAN+rVV10 is typically 20 to 30% too narrow, by our tests."], "values": {"r²SCAN_gap_without_the_coupling_eV": 1.26, "r²SCAN_gap_with_the_coupling_eV": 1.26, "valence_top_at": "M", "conduction_bottom_at": "M", "valence_spin_splitting_meV": 0, "valence_spin_splitting_coefficient_α_eV_Å": 0, "conduction_spin_splitting_meV": 0, "conduction_spin_splitting_coefficient_α_eV_Å": 0}, "structure": {"cell": {"a": 4.145, "c": 24.129}, "sites": [["Ba", "2c", 0, 0, 0.2849], ["Ba", "2d", "1/3", "2/3", 0.0601], ["Ba", "2d", "1/3", "2/3", 0.5948], ["N", "1a", 0, 0, 0], ["N", "2d", "1/3", "2/3", 0.3452], ["I", "2d", "1/3", "2/3", 0.8275], ["Cl", "1b", 0, 0, 0.5]], "relaxed_in": "r²SCAN+rVV10", "starting_structure": "a calculated one, made by putting other elements into a structure from the Materials Project or the Crystallography Open Database and relaxing it with the learned potential PET-OMat"}, "ground_state": {"method": "r²SCAN+rVV10", "program": "dft", "energy_above_hull_meV_per_atom": 2, "magnetic_order": "none"}, "notes_on_the_results": {"notes": ["Without the coupling, neither edge is a threefold level that lies clear of the other bands, so no split-off energy is given."]}, "run_times": {"this_property": ["r²SCAN single point, 2 runs (12 atoms): 10 s (36 k-points) and 15 s (144 k-points) on 4 vCPUs (Intel Xeon).", "r²SCAN single point with band energies, 2 runs (12 atoms, 36 k-points): 10 s (bands at 7 k-points) and 20 s (bands at 32 k-points) on 4 vCPUs (Intel Xeon).", "r²SCAN+SOC single point with band energies (12 atoms, 36 k-points, with a search for the band edges over many further k-points): 17 s on 16 vCPUs (Intel Xeon).", "Together these used 8.2 vCPU-minutes."]}}